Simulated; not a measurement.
{"formula": "MgGeTeO6", "space_group": "P-31c", "property": "point defect", "of": {"defect": "Co on Mg's site"}, "method": {"name": "HSE06 supercell at one k-point, with the atoms held where r²SCAN left them after a search in PBEsol, and corrected for its size", "program": "VASP 6.6.1, with our DFT code for the band gap and the permittivities, and pydefect 0.10.1 for the correction", "known_error": "Twelve levels of V to Ni in five semiconductors, none an oxide or halide, lay 0.2 eV too near the valence band on average and up to 0.75."}, "notes": ["Charges from +3 to −1 were calculated, in a supercell of 72 atoms whose images lie 9.9 Å apart. There, at one mean-value k-point, away from Γ, VASP relaxed 24 defect structures with PBEsol, and then, with r²SCAN, the best at each charge that the defect held. A relaxation stops, often at its first step in the second functional, once it is predicted to gain under 4 meV more in the first or 8 meV in the second, and that gain is counted. One that runs out of steps may have up to 50 meV left. The size correction (after Kumagai and Oba) uses a static permittivity of 7.8 to 10.6 by axis.", "Where Co has a partly filled d or f shell, its levels are less sure, since its structures and spins come from semilocal functionals, and a hybrid too can misplace such a shell.", "Only the nearest neighbours are listed, so longer bonds may be left out.", "The remaining notes are on the crystal's structure and ground state.", "The gap in r²SCAN is typically 20 to 30% too narrow, by our tests."], "caution": "Some of these results are doubtful; see the notes after them.", "structure": {"cell": {"a": 4.969, "c": 9.096}, "sites": [["Mg", "2b", 0, 0, 0], ["Ge", "2c", "1/3", "2/3", 0.25], ["Te", "2d", "2/3", "1/3", 0.25], ["O", "12i", 0.0045, 0.359, 0.1354]], "relaxed_in": "r²SCAN", "starting_structure": "a calculated one from the Alexandria database"}, "values": {"host_band_gap_eV": 4.73, "stable_charges": [1, 0], "transition_levels": [{"charges": "+1/0", "above_valence_band_eV": 1.03, "below_conduction_band_eV": 3.7}]}, "ground_state": {"method": "r²SCAN", "program": "our DFT code", "energy_above_hull_meV_per_atom": 0, "magnetic_order": "none"}, "notes_on_the_results": {"notes": ["VASP then ran HSE06 on five of the defect's structures and on the perfect cell, with the atoms held. Those are the states that were stable in r²SCAN or might become so, with any other spin that lay lowest in PBEsol but that neither of the two could hold, and the hybrid hasn't tested any other charge. The valence-band top is the perfect cell's highest level, moved by r²SCAN's step from its k-point to the true top, and the gap of 4.7 eV is HSE06's by our DFT code. These values leave out spin–orbit coupling, which hardly changes the ground state's gap.", "As the Fermi level rises through the gap, the defect's charge goes from +1 to 0. (+1/0) lies 1.03 eV above the valence-band top and 3.70 eV below the conduction-band bottom. No negative state was found to be stable in the gap.", "Counting from the valence-band top, the study from r²SCAN's energies, in the same gap, has (+2/+1) at 0.58 eV; (+1/0) at 1.67 eV.", "At a charge of +1, with four unpaired electrons and 82% of the atoms' spin on one Co, it has 6 O at 2.09 Å, where Mg had 6 O at 2.16 Å. At a charge of 0, with three unpaired electrons and 94% of the atoms' spin on one Co, it has 6 O at 2.15 Å, where Mg had 6 O at 2.16 Å.", "In HSE06 some of the charge is in a band at a charge of −1, so that state is left out.", "At a charge of +2, HSE06 leaves a force of 0.7 eV/Å, net of any in the perfect cell, on an atom of a localised state that misses being stable by 0.29 eV, so that state might gain up to some tenths of an eV by relaxing.", "HSE06 often makes so wide a gap too narrow, by a few tenths of an eV or, in the widest, by over 2 eV, so levels may lie further from one edge or both than is given, and one just inside the true gap may be missed."]}, "run_times": {"this_property": ["Our DFT code, r²SCAN single point (18 atoms, 75 k-points): 8 s on 4 vCPUs (Intel Xeon Platinum 8488C).", "Our DFT code, HSE06 single point with band energies (18 atoms, 32 k-points, bands at 3 k-points): 45 s on 16 vCPUs (Intel Xeon Platinum 8488C).", "Our DFT code, r²SCAN single point with band energies (18 atoms, 144 k-points, bands at 4 k-points): 15 s on 4 vCPUs (Intel Xeon 6975P-C).", "Our DFT code, r²SCAN DFPT Γ-point phonons, permittivity and Born charges with their ground state (18 atoms, 75 k-points, further k-points of its own for the field's response): 29 s on 16 vCPUs (AMD EPYC).", "pydefect, finite-size charge corrections, 28 runs: 2 to 3 s each on 4 vCPUs, summing to 58 s.", "Its runs, timed or not, include those on the perfect crystal, and the semilocal search for the defect's structures."]}}